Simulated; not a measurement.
{"formula": "Ti2CoIr2CuIn2", "space_group": "P-4m2", "property": "plasma frequency and Fermi velocity", "method": {"name": "r²SCAN", "program": "The DFT code and BoltzTraP2 26.3.1", "known_error": "In our tests on 28 metals, its plasma frequencies missed the measured ones by 13% in the median and were mostly too high, most of all in the magnets Fe and FeSn, at 1.7 and 2.6 times the measured."}, "notes": ["BoltzTraP2 interpolated the bands from 100 irreducible k-points. The sums over the Fermi surface are at 300 K, without spin–orbit coupling. The plasma frequency is Drude's, unscreened. All electrons are taken to have one mean free path λ, which isn't calculated. Correlations that make electrons heavier are left out.", "These are the figures of the magnetic order that is given, and can change much with that order.", "The remaining notes are on the crystal's structure and ground state.", "r²SCAN puts the magnetic metals Cr, Fe and Co too low in energy beside many of their compounds, so one that has been made can seem unstable, most of all where that element is among its competing phases.", "r²SCAN can give a metal moments that are too large, or that the real one lacks, and can choose the wrong order."], "values": {"plasma_frequency_eV": 3.45, "rms_fermi_velocity_1e5_m_per_s": 3.57, "resistivity_times_mean_free_path_1e-16_ohm_m2": 15.2, "lowest_plasma_frequency_eV": 3.45, "highest_plasma_frequency_eV": 3.47, "resistivity_times_mean_free_path_along_best_axis_1e-16_ohm_m2": 15.1, "resistivity_times_mean_free_path_along_worst_axis_1e-16_ohm_m2": 15.2}, "structure": {"cell": {"a": 4.416, "c": 6.28}, "sites": [["Ti", "2g", 0, 0.5, 0.2432], ["Co", "1a", 0, 0, 0], ["Ir", "1b", 0.5, 0.5, 0], ["Ir", "1d", 0, 0, 0.5], ["Cu", "1c", 0.5, 0.5, 0.5], ["In", "2g", 0, 0.5, 0.7489]], "relaxed_in": "r²SCAN", "starting_structure": "a calculated one from the Open Quantum Materials Database"}, "ground_state": {"method": "r²SCAN", "program": "dft", "energy_above_hull_meV_per_atom": 54, "magnetic_order": "antiferromagnetic"}, "notes_on_the_results": {"notes": ["The plasma frequency is 3.45 eV in the ab plane and 3.47 along c, with a root mean square of 3.45. On their own k-mesh, these sums have 0.55 states per eV and atom at the Fermi level.", "The resistivity times λ is 15.2 × 10⁻¹⁶ Ω m² in the ab plane and 15.1 along c, with a harmonic mean of 15.2."]}, "run_times": {"this_property": ["r²SCAN single point with band energies, 3 runs (16 atoms, 360 k-points, spin-polarised): from 23 s (bands at 42 k-points) to 3.6 min (bands at 320 k-points) on 16 vCPUs, summing to 4.6 min.", "BoltzTraP2, band interpolation and Boltzmann transport, 2 runs (16 atoms, 12 bands): 4 s (42 irreducible k-points) and 4 s (100 irreducible k-points) on 4 vCPUs (AMD EPYC).", "Together these used 74 vCPU-minutes."]}}